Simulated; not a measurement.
{"formula": "Ba2Ni3As4", "space_group": "Fmmm", "property": "plasma frequency and Fermi velocity", "method": {"name": "r²SCAN", "program": "The DFT code and BoltzTraP2 26.3.1", "known_error": "In our tests on 28 metals, its plasma frequencies missed the measured ones by 13% in the median and were mostly too high, most of all in the magnets Fe and FeSn, at 1.7 and 2.6 times the measured."}, "notes": ["BoltzTraP2 interpolated the bands from 1197 irreducible k-points. The sums over the Fermi surface are at 300 K, without spin–orbit coupling. The plasma frequency is Drude's, unscreened. All electrons are taken to have one mean free path λ, which isn't calculated. Correlations that make electrons heavier are left out."], "structure": {"cell": {"a": 5.809, "b": 9.833, "c": 14.384}, "sites": [["Ba", "8i", 0, 0, 0.3477], ["Ni", "4a", 0, 0, 0], ["Ni", "8e", 0.25, 0.25, 0], ["As", "16m", 0, 0.1651, 0.1141]], "relaxed_in": "r²SCAN", "starting_structure": "a calculated one from the Alexandria database"}, "values": {"plasma_frequency_eV": 2.34, "rms_fermi_velocity_1e5_m_per_s": 3.06, "resistivity_times_mean_free_path_1e-16_ohm_m2": 29.2, "lowest_plasma_frequency_eV": 0.5, "highest_plasma_frequency_eV": 3.01, "resistivity_times_mean_free_path_along_best_axis_1e-16_ohm_m2": 17.6, "resistivity_times_mean_free_path_along_worst_axis_1e-16_ohm_m2": 573}, "ground_state": {"method": "r²SCAN", "program": "dft", "energy_above_hull_meV_per_atom": 77, "magnetic_order": "none"}, "notes_on_the_results": {"notes": ["The plasma frequency is 3.01 eV along b, 2.66 along a and 0.50 along c, with a root mean square of 2.34. On their own k-mesh, these sums have 0.51 states per eV and atom at the Fermi level.", "The resistivity times λ is 17.6 × 10⁻¹⁶ Ω m² along b, 22.7 along a and 573 along c, with a harmonic mean of 29.2."]}, "run_times": {"this_property": ["r²SCAN single point with band energies, 7 runs (9 atoms, 245 k-points): from 9 s (bands at 77 k-points) to 37 s (bands at 1,197 k-points) on 16 vCPUs, summing to 3.0 min.", "BoltzTraP2, band interpolation and Boltzmann transport, 4 runs (9 atoms, 4 bands): from 4 s (77 irreducible k-points) to 10 s (1,197 irreducible k-points) on 4 vCPUs (AMD EPYC), summing to 24 s.", "Together these used 49 vCPU-minutes."]}}